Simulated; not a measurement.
{"formula": "K2SiF6", "space_group": "P6_3mc", "property": "surface energy and band edges", "of": {"face": "(1 0 -1 1)", "terminations": ["K, with F at 0.25 Å beneath it as cut", "K, with 2 F at 0.33 Å beneath it as cut"]}, "method": {"name": "r²SCAN on a slab", "program": "dft"}, "notes": ["The cut breaks 31.1 K–F (2.78 to 3.03 Å) bonds per nm², for the two new faces together.", "The slab's two sides differ, so its energy and stress are their means, and any pair of numbers is in the order of the terminations.", "The slab is bare and stoichiometric. A learned potential (PET-OMat) chose its cut.", "The remaining notes are on the crystal's structure and ground state.", "The gap of a halide in r²SCAN is typically 25 to 35% too narrow, by our tests."], "caution": "Some of these results are doubtful; see the notes after them.", "values": {"mean_surface_energy_J_per_m2": null, "ionisation_energy_eV": null, "electron_affinity_eV": null}, "structure": {"cell": {"a": 5.596, "c": 9.142}, "sites": [["K", "2a", 0, 0, 0], ["K", "2b", "1/3", "2/3", 0.2214], ["Si", "2b", "1/3", "2/3", 0.8393], ["F", "6c", 0.1887, 0.8113, 0.7351], ["F", "6c", 0.4756, 0.5244, 0.9479]], "relaxed_in": "r²SCAN", "starting_structure": "a measured one from the Crystallography Open Database", "slab": {"atoms": 90, "thickness_A": 21.4, "surface_cell": {"a": 5.6, "b": 10.72, "gamma": 74.9}}}, "ground_state": {"method": "r²SCAN", "program": "dft", "energy_above_hull_meV_per_atom": 0, "magnetic_order": "none"}, "notes_on_the_results": {"notes": ["As cut, the slab has an electric field inside, from a polar cut or from charge that passes between its sides, and it wasn't relaxed. Another termination of this face needn't have one. Such a field tilts a slab's levels, and makes its energy depend on its thickness. So its figures are unreliable, and none is given as a value."], "on_the_method": {"known_error": "None applies, since it gives no value."}}, "run_times": {"this_property": ["The learned potential PET-OMat, first guess at the structure, which DFT may not use (18 atoms): 12 s on 4 vCPUs (AMD EPYC).", "The learned potential PET-OMat, screening and relaxations of candidate slabs, 5 runs (at most 128 atoms): from 2.3 min to 8.4 min (both of those: 1 face) on 16 vCPUs (AMD EPYC), summing to 27 min.", "r²SCAN single point, 10 runs (cell with vacuum): from 16 s (54 atoms, 16 k-points) to 2.2 min (162 atoms, 6 k-points) on 16 vCPUs (Intel Xeon), summing to 11 min.", "r²SCAN single point, 6 runs: from 7 s to 35 s (both of those: 18 atoms, 48 k-points) on 4 vCPUs (Intel Xeon), summing to 1.8 min.", "r²SCAN relaxation in a fixed cell, 6 runs (cell with vacuum): from 35 s (54 atoms, 6 k-points, 5 steps) to 2.6 min (108 atoms, 4 k-points, 6 steps) on 16 vCPUs, summing to 9.2 min.", "r²SCAN single point with band energies, 3 runs (cell with vacuum): from 2.2 min (90 atoms, 12 k-points, bands at 18 k-points) to 10 min (162 atoms, 6 k-points, bands at 12 k-points) on 16 vCPUs (Intel Xeon), summing to 15 min.", "r²SCAN single point with band energies, 2 runs (18 atoms, bands at 1 k-point): 6 s (32 k-points) and 7 s (48 k-points) on 4 vCPUs (Intel Xeon).", "HSE06 single point, 4 runs: from 22 s (18 atoms, 32 k-points) to 3.3 min (108 atoms, 2 k-points, cell with vacuum) on 16 vCPUs (Intel Xeon), summing to 8.4 min.", "Together these used 19 vCPU-hours.", "These runs were for 5 cuts of its faces together."]}}